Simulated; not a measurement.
{"material": "amorphous Ga₁₇Se₅₅Te₂₈", "nominal_atomic_percent": {"Ga": 17.0, "Se": 55.0, "Te": 28.0}, "how_its_cells_were_made": "A learned potential (a NEP) cooled 6 melts of about 100 atoms (starting temperature 1200 K) at 0.7 K/ps, under 0.3 GPa, and another, PET-MAD, annealed them. VASP, in r²SCAN+rVV10 without spin, then relaxed each glass's atoms and volume at 0 K. The melts were cooled under a load, which was chosen to bring six trial glasses near their measured densities. So fast a quench leaves more disorder than a real glass has, and the composition may really crystallise or unmix.", "cell": "Number 2 of 6. One cell's values scatter about the glass's.", "atoms_in_the_cell": {"Ga": 18, "Se": 57, "Te": 29}, "structure": {"method": "A learned potential's quench, last relaxed in r²SCAN+rVV10 by our DFT code.", "cubic_cell_side_angstrom": 14.758, "positions_angstrom": {"Ga": [[7.57, 6.95, 0.86], [7.27, 4.5, 6.62], [9.32, 8.27, 4.03], [11.23, 5.41, 5.45], [1.68, 10.59, 2.35], [0.55, 7.69, 0.46], [8.87, 7.4, 7.79], [1.87, 6.95, 4.04], [8.32, 4.28, 14.3], [7.94, 5.0, 10.41], [10.62, 1.45, 0.42], [8.39, 1.5, 8.94], [4.14, 4.67, 5.31], [5.29, 5.44, 12.74], [6.7, 1.91, 12.2], [3.95, 1.85, 13.77], [10.76, 3.93, 8.11], [9.87, 5.12, 2.16]], "Se": [[7.87, 0.22, 6.9], [7.3, 0.18, 10.65], [8.7, 3.37, 12.15], [2.37, 0.9, 8.3], [10.9, 8.73, 2.31], [9.69, 9.01, 12.45], [13.35, 6.32, 0.2], [12.79, 4.73, 7.13], [3.51, 7.06, 13.05], [6.22, 10.92, 11.71], [2.63, 6.4, 0.38], [9.74, 6.23, 14.71], [11.94, 5.11, 3.22], [12.72, 6.9, 12.77], [11.3, 14.68, 2.11], [0.75, 14.64, 4.77], [7.79, 9.4, 8.82], [6.89, 3.45, 8.83], [12.78, 14.03, 11.18], [1.5, 9.64, 7.22], [2.99, 13.9, 1.24], [11.76, 11.04, 9.34], [6.59, 6.72, 11.25], [2.14, 11.83, 4.32], [10.62, 7.72, 6.06], [7.96, 6.36, 3.21], [4.19, 6.66, 4.04], [2.19, 0.78, 12.55], [1.18, 5.51, 11.69], [4.64, 3.27, 11.81], [3.52, 10.01, 0.98], [8.92, 2.92, 1.45], [6.13, 5.02, 0.24], [11.77, 0.37, 5.83], [0.63, 4.92, 3.63], [0.43, 8.48, 2.82], [6.09, 0.96, 14.3], [9.96, 5.94, 9.44], [2.06, 3.41, 4.69], [13.83, 4.72, 10.97], [7.77, 9.98, 4.68], [14.56, 11.75, 1.4], [3.13, 11.63, 9.18], [7.73, 13.53, 3.04], [3.31, 3.11, 0.96], [3.07, 6.91, 7.88], [5.97, 3.19, 5.08], [9.5, 3.75, 6.01], [12.54, 2.49, 14.11], [6.66, 8.72, 14.36], [4.51, 13.86, 5.44], [3.74, 4.72, 7.73], [6.83, 6.79, 6.79], [11.06, 13.23, 9.81], [9.55, 0.45, 13.26], [10.65, 1.99, 9.42], [13.84, 8.1, 9.62]], "Te": [[14.34, 1.65, 0.97], [9.75, 12.73, 13.63], [7.91, 12.43, 7.73], [13.75, 1.7, 5.24], [4.98, 0.76, 7.38], [0.84, 7.25, 6.56], [3.46, 10.17, 5.67], [5.29, 10.21, 2.86], [0.87, 12.42, 10.1], [13.28, 11.97, 3.65], [8.82, 10.65, 10.86], [1.19, 7.95, 10.7], [9.57, 11.53, 5.73], [0.63, 9.61, 13.4], [0.77, 2.8, 7.68], [4.87, 13.53, 9.54], [9.67, 0.42, 3.99], [12.86, 11.17, 7.01], [6.37, 12.49, 13.64], [7.33, 10.69, 1.06], [10.93, 11.26, 2.45], [14.56, 13.23, 7.73], [5.55, 0.01, 3.29], [1.14, 13.98, 14.27], [1.02, 3.94, 0.09], [14.33, 2.36, 10.12], [12.58, 9.51, 12.9], [12.57, 12.74, 13.4], [2.22, 1.12, 2.87]]}}, "density": {"method": "The volume that VASP's r²SCAN+rVV10 gave after the learned potential's quench.", "known_error": "It was about 4% under the measured density in 32 chalcogenide glasses and films.", "g_per_cm3": 4.89}, "thermal_conductivity": {"method": "Calculated by the harmonic theory of Allen and Feldman, in r²SCAN+rVV10 without spin, by our plane-wave PAW DFT code. That relaxed the cell's atoms again at its volume, to 0.003 eV/Å, and found its force constants by perturbation theory, at 420 eV and Γ. They were interpolated to 4×4×4 wavevectors. The long-ranged forces of the Born charges are left out in this cell, where the filled and empty levels at that k-point, which may be a defect's, lie within 0.5 eV, and the levels there are smeared by 0.05 eV. A mode's diffusivity sums its couplings to the others by the heat flux, and we gave that sum's delta function a Gaussian's standard deviation of 0.33 meV, which is four spacings of the lower half of the modes. The modes have Bose–Einstein statistics, and the structure is frozen at every temperature. Anharmonicity, the long free paths of sound waves, any electrons' heat and a film's interfaces are left out.", "known_error": "It usually reads low, and it failed its check on changes. For about 35 chalcogenide glasses and films at room temperature, it gave a median of about 0.75 of the measured value, and 0.6 to 1.15 for eight in ten. Most bulk selenides read about 0.7, as did Ge₂Sb₂Te₅, the best-measured film, while one laboratory's films and two Te-rich glasses mostly read high. It followed the changes among bulk Ge–Ga–Se glasses, but among like tellurides it did worse than assuming none. Other temperatures are unchecked, and many such glasses soften or crystallise below 600 K.", "at_300_k_w_per_m_k": 0.141, "along_x_y_and_z_at_300_k_w_per_m_k": [0.139, 0.135, 0.148], "by_temperature_w_per_m_k": {"100 K": 0.129, "150 K": 0.136, "200 K": 0.139, "250 K": 0.14, "300 K": 0.141, "400 K": 0.141, "500 K": 0.142, "600 K": 0.142}}, "run_times": ["r²SCAN+rVV10 relaxation, perturbation theory and Allen–Feldman sums in our DFT code (104 atoms): 4,116 s on 16 vCPUs (AMD EPYC)."]}